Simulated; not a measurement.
{"formula": "Hf3NiCu2Zn3", "space_group": "P-62m", "property": "relaxed structure and formation energy", "method": {"name": "r²SCAN", "program": "dft", "known_error": "On alloys and other crystals with few anions or none in our tests, it missed measured formation enthalpies by 0.05 eV per atom and volumes by 1.5% on average. Its competing phases and elements may have used any of our builds. Put on one zero, their energies agreed within 0.13 meV per atom in nine of ten, but about one magnetic run in fifty ended in another state."}, "notes": ["DFT took every step of the relaxation. No distortion of lower symmetry was looked for, except any that an order of spins or orbitals brings, so the crystal may be unstable against one.", "The values with spin–orbit coupling rest on a further run, with no atom moved. All the others leave it out.", "The hull is built from a list of measured and predicted phases of these elements, in the same method. Most of those were relaxed by a learned potential and then loosely by DFT, which in a few left the potential's cell as it was.", "In our tests the cohesive energies of 22 transition metals missed by 0.4 eV per atom on average, and a compound carries its elements' errors in proportion.", "The states at the Fermi level are averaged over about 0.1 eV.", "The formation energy is relative to hcp Hf, ferromagnetic fcc Ni, fcc Cu and hcp Zn.", "Our list of phases has no other structure of this formula, so none was compared."], "caution": "Some of these results are doubtful; see the notes after them.", "structure": {"cell": {"a": 6.733, "c": 3.542}, "sites": [["Hf", "3f", 0.4014, 0, 0], ["Ni", "1a", 0, 0, 0], ["Cu", "2d", "1/3", "2/3", 0.5], ["Zn", "3g", 0.7449, 0, 0.5]], "relaxed_in": "r²SCAN", "before_relaxation": {"source": "a calculated one from the Open Quantum Materials Database", "space_group": "P-62m", "cell": {"a": 6.786, "c": 3.528}, "sites": [["Hf", "3f", 0.4005, 0, 0], ["Ni", "1a", 0, 0, 0], ["Cu", "2d", "1/3", "2/3", 0.5], ["Zn", "3g", 0.743, 0, 0.5]]}}, "values": {"formation_energy_eV_per_atom": -0.29, "energy_above_hull_meV_per_atom": 42, "cohesive_energy_eV_per_atom": 4.28, "band_gap_eV": 0.0, "states_at_fermi_level_per_eV_per_atom": 0.72, "unenhanced_sommerfeld_coefficient_mJ_per_K2_per_mol_of_atoms": 1.7, "density_g_per_cm3": 10.95, "volume_Å3_per_atom": 15.45, "magnetic_order": "none", "formation_energy_with_spin_orbit_eV_per_atom": -0.291, "band_gap_with_spin_orbit_eV": 0.0, "states_at_fermi_level_with_spin_orbit_per_eV_per_atom": 0.73, "dimensions_of_bonding": 3, "is_polar": false, "nearest_neighbours_Å": {"Ni–Zn": 2.47, "Cu–Zn": 2.55, "Hf–Ni": 2.7}, "neighbours": {"Hf": "1 Ni at 2.70 Å, 4 Cu at 2.71 Å, 6 Zn (2 at 2.91 and 4 at 2.96 Å) and 6 Hf (2 at 3.54 and 4 at 3.56 Å)", "Ni": "6 Zn at 2.47 Å and 3 Hf at 2.70 Å", "Cu": "3 Zn at 2.55 Å and 6 Hf at 2.71 Å", "Zn": "2 Ni at 2.47 Å, 2 Cu at 2.55 Å, 6 Hf (2 at 2.91 and 4 at 2.96 Å) and 2 Zn at 2.97 Å"}, "shortest_distances_of_other_pairs_Å": {"Ni–Ni": 3.54, "Cu–Cu": 3.54}, "lowest_mixture_of_other_formulas": [{"formula": "HfCuZn", "space_group": "P-62m", "share_of_atoms": 0.5, "formation_energy_eV_per_atom": -0.256, "structure_is_from": "Alexandria"}, {"formula": "Hf3Ni2CuZn3", "space_group": "P-62m", "share_of_atoms": 0.5, "formation_energy_eV_per_atom": -0.408, "structure_is_from": "OQMD"}], "energy_above_that_mixture_meV_per_atom": 42, "lower_form_from_a_second_start": {"space_group": "P-62m", "cell": {"a": 6.332, "c": 4.009}, "sites": [["Hf", "3f", 0.412, 0, 0], ["Ni", "1a", 0, 0, 0], ["Cu", "2d", "1/3", "2/3", 0.5], ["Zn", "3g", 0.7625, 0, 0.5]]}}, "notes_on_the_results": {"notes": ["Started from a learned potential's guess instead, DFT relaxes the crystal into another form, with space group P-62m and 15.47 Å³ per atom, which is 6 meV per atom lower, and which the energy above the hull doesn't count.", "Neighbours in that form: Hf has 1 Ni at 2.61 Å, 4 Cu at 2.77 Å, 6 Zn (2 at 2.99 and 4 at 3.03 Å) and 4 Hf at 3.31 Å. Ni has 6 Zn at 2.51 Å and 3 Hf at 2.61 Å. Cu has 3 Zn at 2.47 Å and 6 Hf at 2.77 Å. Zn has 2 Cu at 2.47 Å, 2 Ni at 2.51 Å, 2 Zn at 2.60 Å and 6 Hf (2 at 2.99 and 4 at 3.03 Å). The shortest Cu–Cu distance is 3.66 Å.", "The other values and the later notes are of the crystal, and not of that form.", "No lower state came from starting with parallel spins."]}, "run_times": {"relaxation_and_ground_state": ["The learned potential PET-OMat, first guess at the structure, which DFT may not use (9 atoms): 10 s on 4 vCPUs (Intel Xeon).", "r²SCAN single point, 13 runs: from 10 s (9 atoms, 324 k-points, light settings) to 35 s (18 atoms, 180 k-points, spin-polarised, light settings) on 4 vCPUs (AMD EPYC), summing to 4.3 min.", "r²SCAN single point, 2 runs (18 atoms, spin-polarised, light settings): 35 s (162 k-points) and 1.9 min (180 k-points) on 16 vCPUs.", "r²SCAN relaxation, 3 runs (9 atoms): from 16 s (128 k-points, 4 steps) to 40 s (360 k-points, 7 steps) on 4 vCPUs (AMD EPYC), summing to 87 s.", "r²SCAN relaxation (9 atoms, 896 k-points, 5 steps): 18 s on 16 vCPUs (AMD EPYC).", "r²SCAN single point with band energies (9 atoms, 396 k-points, bands at 158 k-points): 16 s on 16 vCPUs (AMD EPYC).", "r²SCAN single point with density of states (9 atoms, 200 k-points, 1,600-point k-mesh for the density of states): 24 s on 4 vCPUs (AMD EPYC).", "r²SCAN+SOC single point with density of states (9 atoms, 200 k-points, 1,600-point k-mesh for the density of states): 35 s on 16 vCPUs (AMD EPYC).", "Together these used 84 vCPU-minutes."]}}